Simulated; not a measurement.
{"formula": "RbLiMoO4", "space_group": "Cc", "property": "point defect", "of": {"defect": "F on O's site", "site": ["O", "4a", 0.236, 0.2118, 0.5693]}, "method": {"name": "r²SCAN supercell at one k-point, searched from several starting structures in PBEsol, corrected for its size, and set against HSE06's band edges", "program": "VASP 6.6.1, with our DFT code for the band edges and the permittivity, and pydefect 0.10.1 for the correction"}, "notes": ["The remaining notes are on the crystal's structure and ground state.", "In a wide-gap oxide of Ti, V, Nb, Ta, Mo or W, the gap in r²SCAN is typically 0 to 15% below the measured edge of absorption, by our tests."], "caution": "Some of these results are doubtful; see the notes after them.", "structure": {"cell": {"a": 9.717, "b": 5.668, "c": 10.034, "beta": 111.07}, "sites": [["Rb", "4a", 0, 0.2187, 0], ["Li", "4a", 0.1194, 0.2407, 0.3708], ["Mo", "4a", 0.2444, 0.2499, 0.7468], ["O", "4a", 0.1152, 0.0594, 0.7783], ["O", "4a", 0.2022, 0.4546, 0.2739], ["O", "4a", 0.236, 0.2118, 0.5693], ["O", "4a", 0.4243, 0.1851, 0.8661]], "relaxed_in": "r²SCAN", "starting_structure": "a calculated one from the Materials Project"}, "values": {"host_band_gap_eV": 6.14, "stable_charges": [1, 0, -1], "transition_levels": [{"charges": "+1/0", "above_valence_band_eV": 3.92, "below_conduction_band_eV": 2.22}, {"charges": "0/-1", "above_valence_band_eV": 5.46, "below_conduction_band_eV": 0.67}], "formation_energy_with_fermi_level_at_valence_band_top_eV": {"+1": -2.15, "0": 1.77, "-1": 7.24}, "formation_energy_with_fermi_level_in_mid_gap_eV": 0.92, "growth_for_these_energies": {"favours_the_defect": "most", "chemical_potentials_from_elements_at_0_K_eV": {"F": -3.69, "O": -2.41}, "in_equilibrium_with": ["solid Rb₂MoO₄ from the Materials Project", "solid LiF from the Materials Project", "solid MoO₂ from the Materials Project"]}, "unpaired_electrons": {"+1": 0, "0": 1, "-1": 0}, "capture_of_a_carrier": {"charge_before": 0, "captures": "hole", "zero_phonon_line_eV": 3.92, "relaxation_energy_eV": 1.53, "mean_phonon_energy_meV": 56, "huang_rhys_factor": null, "classical_barrier_to_nonradiative_capture_eV": 0.93, "emission_peak_if_radiative_eV": 2.39, "emission_width_at_300_K_eV": 0.78}}, "ground_state": {"method": "r²SCAN", "program": "our DFT code", "energy_above_hull_meV_per_atom": 0, "magnetic_order": "none"}, "notes_on_the_results": {"notes": ["Charges from +1 to −1 were calculated, in a supercell of 56 atoms whose images lie 11.2 Å apart. There, at one mean-value k-point, away from Γ, VASP relaxed 14 defect structures with PBEsol, and then, with r²SCAN, the best at each charge that the defect held. A relaxation stops, often at its first step in the second functional, once it is predicted to gain under 4 meV more in the first or 8 meV in the second, and that gain is counted. One that runs out of steps may have up to 50 meV left. The size correction (after Kumagai and Oba) uses a static permittivity of 4.9 to 5.7 by axis. Of three sites it is on the one that is lowest at a charge of +1, by 0.00 and 0.01 eV in PBEsol. Its other charges were started only there, and on another site its levels may differ. Of the four sites that O has, only three were calculated.", "Aligned by the mean electrostatic potential, HSE06's valence-band top lies 0.71 eV below r²SCAN's, and its conduction-band bottom 0.38 eV above r²SCAN's, whose gap is 5.04 eV with the supercell's settings. Unless it is said below, a deep level stays put while those edges move, so its depth changes by that edge's shift.", "At a charge of +1, it has 1 Mo at 1.91 Å and 1 Li at 1.98 Å, where O had 1 Mo at 1.77 Å and 1 Li at 1.91 Å. At a charge of 0, with one unpaired electron and 82% of the atoms' spin on one Mo, it has 1 Li at 1.89 Å and 1 Mo at 2.01 Å, where O had 1 Mo at 1.77 Å and 1 Li at 1.91 Å, and lies 0.9 Å off the site. At a charge of −1, it has 1 Li at 1.83 Å and 1 Mo at 2.14 Å, where O had 1 Mo at 1.77 Å and 1 Li at 1.91 Å, and lies 0.7 Å off the site, and one O atom has moved 1.2 Å off its site.", "At a charge of 0 the defect can capture a hole from the valence-band top, which frees 3.92 eV. The atoms then move, by 7.1 amu^½ Å in mass-weighted distance, and give 1.53 eV to phonons, so the emission peaks at 2.39 eV. Of that relaxation, 0.40 eV is the correction for the cell's size, mostly for the ions' polarisation beyond it. The motion and its forces are only those within the cell. By the forces that set off that motion, the phonons' mean energy is 56 meV, and so the Huang–Rhys factor is 27. That makes the band 0.69 eV wide at half its height in the cold, and 0.78 eV at 300 K. The two states' parabolas cross 0.93 eV up, which is the classical barrier to capture without light. Any error in HSE06's gap passes into these energies. Stiff modes rule the phonons' mean energy, and far softer ones the atoms' motion, so that Huang–Rhys factor can't be trusted. The hole is taken from its band's edge, though by this method it first traps itself in this crystal, by 0.73 eV, which would lower the zero-phonon line by as much. In our tests in GaN, this method's emission peaks were 0.15 to 0.9 eV too low.", "F₂ and O₂ are taken as no richer than at 1000 K and 1 bar, and all else is at 0 K. With the Fermi level less than 2.15 eV above the valence-band top its energy is below zero, so it would form until it had pushed the Fermi level back.", "By this method, the last electron at a charge of −1 is bound hardly more deeply, if at all, than one that traps itself in the perfect crystal, which gains 1.07 eV with its self-interaction avoided. So it may belong or pass to the host, and that charge may not be stable. Only the nearest neighbours are listed, so longer bonds may be left out. In such a compound of Mo, HSE06's gap may be too wide as well as too narrow, and the levels' depths err with it. The edges' error also passes into the formation energies of charged states, and of those with a shallow or localised carrier."], "on_the_method": {"known_error": "Twenty donors' levels were 0.15 eV from measured ones on average, but the seven deeper than 0.1 eV were 0.4 off and the worst 1.4; formation energies were 0.5 eV off for Schottky and Frenkel pairs, nearly all in halides, and a like calculation of neutral oxygen vacancies was 0.8 eV off."}}, "run_times": {"this_property": ["Our DFT code, r²SCAN single point (14 atoms, 32 k-points): 12 s on 4 vCPUs (Intel Xeon).", "Our DFT code, HSE06 single point with band energies (14 atoms, 24 k-points, bands at 2 k-points): 59 s on 16 vCPUs (Intel Xeon).", "Our DFT code, r²SCAN single point with band energies (14 atoms, 75 k-points, bands at 4 k-points): 20 s on 4 vCPUs (Intel Xeon).", "Our DFT code, r²SCAN DFPT Γ-point phonons, permittivity and Born charges with their ground state (14 atoms, 32 k-points, further k-points of its own for the field's response): 32 s on 16 vCPUs (AMD EPYC).", "pydefect, finite-size charge corrections, 15 runs: 1 to 3 s each on 4 vCPUs (AMD EPYC), summing to 32 s.", "Its runs, timed or not, include those on the perfect crystal, and any on an element, but not those behind its hull of competing phases."]}}